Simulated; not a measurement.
{"formula": "MnTaV2O8", "space_group": "Cmmm", "property": "magnetic ground state among collinear orders", "method": {"name": "r²SCAN+U (U = 1.7 eV on Mn and 1 eV on V)", "program": "dft", "known_error": "On oxides and halides with a U in our tests, it told rightly whether a magnet has a net moment or is an antiferromagnet in 158 of 184, missed measured ordered moments by 0.3 μB on average, and gave an order to 10 of 11 that really have none. Its competing phases and elements may have used any of our builds. Put on one zero, their energies agreed within 0.13 meV per atom in nine of ten, but about one magnetic run in fifty ended in another state."}, "notes": ["The moments are spins alone, and a site's is that within a sphere whose radius is about 0.4 of its atom's shortest bond.", "A label such as O1 counts that element's sites, in the structure's order.", "The values with spin–orbit coupling rest on a further run, with no atom moved and the spins started along c. All the others leave it out.", "In our tests on oxides, the gap in r²SCAN with a U missed measured ones by 0.5 eV on average, and was about as often too wide as too narrow."], "caution": "Some of these results are doubtful; see the notes after them.", "values": {"magnetic_order": "ferromagnetic", "kind_of_order_is_decided_in_this_method": true, "net_moment_μB_per_formula_unit": 6.0, "magnetisation_T": 0.56, "site_moments_μB": {"Mn": 3.43, "V": 0.89, "O1": -0.08}, "with_spin_orbit": {"sizes_of_spin_moments_μB": {"Mn": 3.42, "V": 0.89}, "net_spin_moment_μB_per_formula_unit": 6.0}, "without_it_on_the_same_k_points": {"sizes_of_spin_moments_μB": {"Mn": 3.43, "V": 0.89}, "net_spin_moment_μB_per_formula_unit": 6.0}, "list_of_orders": [{"order": "parallel spins", "energy_meV_per_magnetic_atom": 0}, {"order": "spins opposed in all of the V–V pairs at 3.12 Å, none of the Mn–V pairs at 3.52 Å and none at 3.54 Å", "energy_meV_per_magnetic_atom": 5.5}, {"order": "spins opposed in none of the V–V pairs at 3.12 Å, none of the Mn–V pairs at 3.52 Å and half at 3.54 Å", "energy_meV_per_magnetic_atom": 18.6}, {"order": "Mn opposed to V (spins opposed in none of the V–V pairs at 3.12 Å, all of the Mn–V pairs at 3.52 Å and all at 3.54 Å)", "energy_meV_per_magnetic_atom": 94}]}, "structure": {"cell": {"a": 6.422, "b": 6.388, "c": 6.09}, "sites": [["Mn", "2a", 0, 0, 0], ["Ta", "2d", 0, 0, 0.5], ["V", "4l", 0, 0.5, 0.2437], ["O", "4i", 0, 0.3053, 0], ["O", "4j", 0, 0.306, 0.5], ["O", "8o", 0.2075, 0, 0.2588]], "relaxed_in": "r²SCAN+U (U = 1.7 eV on Mn and 1 eV on V)", "starting_structure": "a calculated one from the Alexandria database"}, "ground_state": {"method": "r²SCAN+U", "program": "dft", "energy_above_hull_meV_per_atom": 47}, "notes_on_the_results": {"notes": ["By their coarse meshes of k-points, the list's energies can be several meV off.", "This is the lowest state found from 12 collinear starts. The list's distances and energies, per Mn or V atom, are from rougher runs with fewer k-points, on the structure relaxed from parallel spins. With the full k-points, and relaxed only where that promised a gain, the best other state lies 5.5 meV per Mn or V atom higher. The gap depends on the magnetic order: on the k-points of the final runs in r²SCAN+U, an order with opposed spins at +5.5 meV per Mn or V atom has a gap about 0.5 eV wider than the given order's. The list leaves out further states, from +39 up.", "The electrons with a U may settle in several states, and this is the lowest that a search found in this cell."]}}